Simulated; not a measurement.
{"formula": "Mg5Au4Ga", "space_group": "P4/mmm", "property": "relaxed structure and formation energy", "method": {"name": "r²SCAN", "program": "dft", "known_error": "On alloys and other crystals with few anions or none in our tests, it missed measured formation enthalpies by 0.05 eV per atom and volumes by 1.5% on average. Its competing phases and elements may have used any of our builds. Put on one zero, their energies agreed within 0.13 meV per atom in nine of ten, but about one magnetic run in fifty ended in another state."}, "notes": ["A learned potential took the relaxation's first steps, and DFT finished it. No distortion of lower symmetry was looked for, except any that an order of spins or orbitals brings, so the crystal may be unstable against one.", "The values with spin–orbit coupling rest on a further run, with no atom moved. All the others leave it out.", "The hull is built from a list of measured and predicted phases of these elements, in the same method. Most of those were relaxed by a learned potential and then loosely by DFT, which in a few left the potential's cell as it was.", "In our tests the cohesive energies of 22 transition metals missed by 0.4 eV per atom on average, and a compound carries its elements' errors in proportion.", "The states at the Fermi level are averaged over about 0.1 eV.", "A label such as Mg1 counts that element's sites, in the structure's order.", "The formation energy is relative to hcp Mg, fcc Au and α-Ga.", "Our list of phases has no other structure of this formula, so none was compared."], "structure": {"cell": {"a": 3.302, "c": 16.236}, "sites": [["Mg", "1a", 0, 0, 0], ["Mg", "2g", 0, 0, 0.1985], ["Mg", "2g", 0, 0, 0.3949], ["Au", "2h", 0.5, 0.5, 0.0997], ["Au", "2h", 0.5, 0.5, 0.2991], ["Ga", "1d", 0.5, 0.5, 0.5]], "relaxed_in": "r²SCAN", "before_relaxation": {"source": "a calculated one from the Alexandria database", "space_group": "P4/mmm", "cell": {"a": 3.386, "c": 15.872}, "sites": [["Mg", "1a", 0, 0, 0], ["Mg", "2g", 0, 0, 0.1997], ["Mg", "2g", 0, 0, 0.3968], ["Au", "2h", 0.5, 0.5, 0.1001], ["Au", "2h", 0.5, 0.5, 0.3016], ["Ga", "1d", 0.5, 0.5, 0.5]]}}, "values": {"formation_energy_eV_per_atom": -0.514, "energy_above_hull_meV_per_atom": 20, "cohesive_energy_eV_per_atom": 3.02, "band_gap_eV": 0.0, "states_at_fermi_level_per_eV_per_atom": 0.29, "unenhanced_sommerfeld_coefficient_mJ_per_K2_per_mol_of_atoms": 0.68, "density_g_per_cm3": 9.18, "volume_Å3_per_atom": 17.7, "magnetic_order": "none", "formation_energy_with_spin_orbit_eV_per_atom": -0.521, "band_gap_with_spin_orbit_eV": 0.0, "states_at_fermi_level_with_spin_orbit_per_eV_per_atom": 0.29, "dimensions_of_bonding": 3, "is_polar": false, "nearest_neighbours_Å": {"Mg–Au": 2.8, "Mg–Ga": 2.89}, "neighbours": {"Mg1": "8 Au at 2.84 Å and 6 Mg (2 at 3.22 and 4 at 3.30 Å)", "Mg2": "8 Au (4 at 2.83 and 4 at 2.85 Å) and 6 Mg (1 at 3.19, 1 at 3.22 and 4 at 3.30 Å)", "Mg3": "4 Au at 2.80 Å, 4 Ga at 2.89 Å and 5 Mg (1 at 3.19 and 4 at 3.30 Å)", "Au1": "8 Mg (4 at 2.83 and 4 at 2.84 Å) and 6 Au (2 at 3.24 and 4 at 3.30 Å)", "Au2": "8 Mg (4 at 2.80 and 4 at 2.85 Å), 5 Au (1 at 3.24 and 4 at 3.30 Å) and 1 Ga at 3.26 Å", "Ga": "8 Mg at 2.89 Å, 2 Au at 3.26 Å and 4 Ga at 3.30 Å"}, "lowest_mixture_of_other_formulas": [{"formula": "Mg5Au3", "space_group": "I4/mcm", "share_of_atoms": 0.4, "formation_energy_eV_per_atom": -0.542, "structure_is_from": "Alexandria"}, {"formula": "MgAu", "space_group": "Pm-3m", "share_of_atoms": 0.3, "formation_energy_eV_per_atom": -0.61, "structure_is_from": "the Materials Project"}, {"formula": "MgAuGa", "space_group": "P-62m", "share_of_atoms": 0.3, "formation_energy_eV_per_atom": -0.447, "structure_is_from": "the Materials Project"}], "energy_above_that_mixture_meV_per_atom": 20}, "notes_on_the_results": {"notes": ["The relaxed crystal is itself among the listed phases, one from Alexandria.", "No lower state came from starting with parallel spins."]}, "run_times": {"relaxation_and_ground_state": ["The learned potential PET-MAD, first guess at the structure, which DFT may not use (10 atoms): 15 s on 4 vCPUs (AMD EPYC).", "r²SCAN single point, 5 runs (10 atoms): from 10 s (256 k-points, light settings) to 19 s (256 k-points, spin-polarised, light settings) on 4 vCPUs (AMD EPYC), summing to 75 s.", "r²SCAN relaxation, 2 runs (10 atoms): 12 s (256 k-points, 8 steps) and 14 s (484 k-points, 7 steps) on 16 vCPUs (AMD EPYC).", "r²SCAN single point with band energies (10 atoms, 288 k-points, bands at 141 k-points): 13 s on 16 vCPUs (AMD EPYC).", "r²SCAN single point with density of states (10 atoms, 98 k-points, 784-point k-mesh for the density of states): 16 s on 4 vCPUs (AMD EPYC).", "r²SCAN+SOC single point with density of states (10 atoms, 98 k-points, 784-point k-mesh for the density of states): 17 s on 16 vCPUs (AMD EPYC).", "Together these used 22 vCPU-minutes."]}}